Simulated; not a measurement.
{"formula": "Cs2PtC2", "space_group": "P-3m1", "property": "phonon spectrum", "method": {"name": "harmonic phonons by finite displacements in r²SCAN", "program": "The DFT code for the forces and phonopy 4.13 for the interpolation, with our own scripts for the force constants and sums", "known_error": "In our tests of r²SCAN on insulators without moments, the highest optical frequency at Γ, without any longitudinal shift, was typically 1.3% from the measured one (91 crystals) and the entropy at 298 K 1.2% (62), with nine in ten within about 6 and 4%, but one soft polar mode was 30% too low."}, "notes": ["The force constants are from frozen waves at 6 distinct wavevectors, on a superlattice that is at least 11 Å across.", "The LO–TO splitting is from Born charges and ε∞ found by perturbation theory with r²SCAN.", "The sums over the modes are given whether or not the crystal survives to each temperature, and leave out anharmonicity and thermal expansion.", "An instability between the calculated wavevectors could be missed, as could a weak one to a uniform strain.", "The Debye temperature is that of a Debye spectrum with the same mean frequency, and can lie far from the usual one, which rests on the sound waves.", "The dispersion's lines are in the reciprocal axes of the conventional cell, and run from Γ up to the wave that doubles the primitive cell. A point with * is interpolated, which is least sure for the lowest branches, and can make a real mode imaginary. At ζ = 0 the longitudinal modes have their shift for that direction.", "The values leave out spin–orbit coupling.", "The remaining notes are on the crystal's structure and ground state.", "In an intermetallic compound, boride, carbide or silicide of a transition metal, the gap in r²SCAN can be too wide as well as too narrow.", "With spin–orbit coupling a gap in r²SCAN is usually too narrow, so it needn't be nearer the real one than the gap without."], "values": {"has_imaginary_modes": false, "highest_frequency_cm-1": 1844, "optical_frequencies_at_gamma_cm-1": [27, 50, 71, 71, 77, 77, 336, 336, 408, 408, 547, 1842], "frequencies_at_zone_boundary_cm-1": {"M": [18, 32, 34, 39, 51, 63, 74, 84, 84, 336, 342, 408, 409, 547, 1844], "L": [34, 34, 34, 58, 60, 72, 74, 75, 183, 186, 197, 519, 519, 670, 1827], "A": [37, 37, 45, 45, 47, 48, 80, 80, 183, 188, 188, 519, 519, 670, 1831]}, "dispersion_cm-1": {"(ζ, 0, 0)": {"ζ = 0": [0, 0, 0, 27, 50, 71, 71, 77, 103, 336, 345, 409, 409, 547, 1842], "ζ = 1/8*": [8, 11, 23, 27, 49, 67, 70, 80, 102, 336, 344, 408, 409, 547, 1843], "ζ = 1/4*": [14, 22, 27, 43, 46, 61, 67, 82, 98, 336, 343, 408, 409, 547, 1843], "ζ = 3/8*": [18, 29, 30, 42, 54, 61, 66, 84, 91, 336, 342, 408, 409, 547, 1843], "ζ = 1/2": [18, 32, 34, 39, 51, 63, 74, 84, 84, 336, 342, 408, 409, 547, 1844]}, "(ζ, ζ, 0)": {"ζ = 0": [0, 0, 0, 27, 50, 71, 71, 77, 103, 336, 345, 409, 409, 547, 1842], "ζ = 1/6*": [15, 25, 30, 44, 48, 60, 67, 82, 96, 336, 343, 408, 409, 547, 1843], "ζ = 1/4*": [17, 29, 39, 43, 55, 63, 67, 80, 89, 337, 341, 408, 409, 547, 1844], "ζ = 1/3*": [17, 34, 34, 51, 57, 57, 75, 75, 85, 339, 339, 408, 408, 547, 1844], "ζ = 1/2": [18, 32, 34, 39, 51, 63, 74, 84, 84, 336, 342, 408, 409, 547, 1844]}, "(0, 0, ζ)": {"ζ = 0": [0, 0, 0, 41, 50, 71, 71, 77, 77, 336, 336, 409, 409, 551, 1842], "ζ = 1/8*": [7, 7, 29, 50, 69, 69, 78, 78, 86, 296, 296, 444, 444, 569, 1842], "ζ = 1/4": [17, 17, 37, 50, 63, 63, 79, 79, 141, 240, 240, 486, 486, 612, 1838], "ζ = 3/8*": [28, 28, 43, 49, 54, 54, 80, 80, 173, 201, 201, 511, 511, 654, 1834], "ζ = 1/2": [37, 37, 45, 45, 47, 48, 80, 80, 183, 188, 188, 519, 519, 670, 1831]}}, "density_of_states": {"bin_width_cm-1": 100, "percent_of_modes": [56, 7, 8, 3, 9, 7, 4, 0, 0, 0, 0, 0, 0, 0, 0, 0, 0, 0, 7]}, "mean_frequency_cm-1": 298, "mean_frequency_by_element_cm-1": {"Cs": 55, "Pt": 98, "C": 641}, "debye_temperature_of_the_mean_frequency_K": 572, "widest_gap_cm-1": 1157, "branch_groups": [{"branches": 11, "range_cm-1": [0, 345], "kinetic_energy_percent": {"Cs": 55, "Pt": 27, "C": 19}}, {"branches": 2, "range_cm-1": [408, 519], "kinetic_energy_percent": {"C": 98}}, {"branches": 1, "range_cm-1": [547, 670], "kinetic_energy_percent": {"C": 95}}, {"branches": 1, "range_cm-1": [1827, 1844], "kinetic_energy_percent": {"C": 100}}], "zero_point_energy_meV_per_atom": 55.4, "vibrational_free_energy_meV_per_atom": {"50 K": 53, "100 K": 45, "200 K": 19, "298 K": -17, "600 K": -167, "1000 K": -420}, "vibrational_entropy_J_per_K_mol_atoms": {"50 K": 10.1, "100 K": 19.4, "200 K": 31.3, "298 K": 39.3, "600 K": 54.6, "1000 K": 66.6}, "isochoric_heat_capacity_J_per_K_mol_atoms": {"50 K": 11.6, "100 K": 15.3, "200 K": 19.0, "298 K": 20.8, "600 K": 22.9, "1000 K": 24.0}, "isochoric_specific_heat_at_298_K_J_per_g_K": 0.214, "mean_on_site_force_constant_N_per_m": {"Cs": 28, "Pt": 210, "C": 507}, "rms_displacement_along_one_axis_at_298_K_Å": {"Cs": 0.175, "Pt": 0.129, "C": 0.134}, "rms_displacement_along_one_axis_at_0_K_Å": {"Cs": 0.052, "Pt": 0.038, "C": 0.065}, "rms_displacement_by_axis_at_298_K_Å": {"Cs": {"c": 0.208, "perpendicular to c": 0.157}, "Pt": {"c": 0.092, "perpendicular to c": 0.144}, "C": {"c": 0.095, "perpendicular to c": 0.15}}}, "structure": {"cell": {"a": 5.69, "c": 5.216}, "sites": [["Cs", "2d", "1/3", "2/3", 0.2757], ["Pt", "1a", 0, 0, 0], ["C", "2c", 0, 0, 0.3786]], "relaxed_in": "r²SCAN", "starting_structure": "a measured one from the Crystallography Open Database"}, "measured": ["The measured highest Raman-active phonon that isn't an LO mode is 1835 cm⁻¹, by Raman spectroscopy (quoted by Krüger, thesis, 2023).", "A measured frequency includes anharmonicity, which a harmonic one leaves out, and a mode that the measurement doesn't see can lie higher."], "ground_state": {"method": "r²SCAN", "program": "dft", "energy_above_hull_meV_per_atom": 0, "magnetic_order": "none"}, "notes_on_the_results": {"notes": ["The optical frequencies at Γ are without the shift of the longitudinal modes, which takes none above the highest.", "The zone's boundary is listed only where a wave doubles the cell. The softest mode there has 87% of its kinetic energy on Pt and 11% on C, and moves the atoms mostly along c."]}, "run_times": {"this_property": ["r²SCAN single point, 7 runs (5 atoms, 288 k-points): 13 to 31 s each on 4 vCPUs (AMD EPYC), summing to 3.1 min.", "r²SCAN single point, 23 runs: from 14 s (10 atoms, 144 k-points) to 33 s (20 atoms, 72 k-points) on 16 vCPUs (AMD EPYC), summing to 7.7 min.", "r²SCAN DFPT permittivity and Born charges with their ground state (5 atoms, 180 k-points, 9×9×9 k-mesh for the density and further k-points of its own for the field's response): 22 s on 16 vCPUs (AMD EPYC).", "phonopy, phonon spectrum and thermal properties from given force constants (5 atoms): 2 s on 4 vCPUs (Intel Xeon).", "phonopy, phonon density of states from given force constants (5 atoms): 2 s on 4 vCPUs (Intel Xeon).", "phonopy, phonon dispersion from given force constants (5 atoms): 1 s on 4 vCPUs (Intel Xeon).", "Together these used 2.4 vCPU-hours."]}}